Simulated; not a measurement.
{"formula": "BaCaZnP2", "space_group": "Cmc2_1", "property": "spin–orbit splittings at the band edges", "method": {"name": "r²SCAN with spin–orbit coupling", "program": "dft", "known_error": "In our tests on 11 semiconductors with no atom heavier than tellurium, r²SCAN's split-off energies were typically 5% under the measured ones (in Carrier and Wei, arXiv:cond-mat/0403409), while its gaps are usually too narrow, and its spin splittings have had only one test against measurement (Sakano et al., arXiv:1205.3005)."}, "notes": ["The bands, and so the gap, were made self-consistent with spin–orbit coupling, with no atom moved.", "Coordinates of k are in the reciprocal axes of the conventional cell."], "caution": "The crystal's structure or ground state is in some doubt; see the notes after the results.", "structure": {"cell": {"a": 4.092, "b": 16.734, "c": 7.714}, "sites": [["Ba", "4a", 0, 0.0346, 0], ["Ca", "4a", 0, 0.2097, 0.3336], ["Zn", "4a", 0, 0.3695, 0.094], ["P", "4a", 0, 0.174, 0.717], ["P", "4a", 0, 0.4152, 0.8068]], "relaxed_in": "r²SCAN+rVV10", "starting_structure": "a calculated one from the Open Quantum Materials Database"}, "values": {"r²SCAN_gap_without_the_coupling_eV": 0.25, "r²SCAN_gap_with_the_coupling_eV": 0.25, "valence_top_at": "Γ", "conduction_bottom_at": "near k = (0.53, 0.03, 0)", "valence_spin_splitting_meV": 0, "valence_spin_splitting_coefficient_α_eV_Å": "under 0.05", "conduction_spin_splitting_meV": 6}, "ground_state": {"method": "r²SCAN+rVV10", "program": "dft", "energy_above_hull_meV_per_atom": 91, "magnetic_order": "none"}, "notes_on_the_results": {"notes": ["Without the coupling, neither edge is a threefold level that lies clear of the other bands, so no split-off energy is given.", "Spins at the valence edge: the band's two branches lie within 1 meV of each other. Near Γ they have no splitting that is linear in k, or one with a coefficient under 0.05 eV Å. The fit gives about 0.010, which is too small to be resolved here.", "Spins at the conduction edge: the band's two branches lie 5.9 meV apart. The edge lies 0.182 Å⁻¹ from the zone-boundary point k = (0.5, 0.5, 0), where time reversal makes them meet, and 20 meV lower than the band there. That is more than the splitting, so the edge has been moved by something else, and no linear coefficient describes it.", "The remaining notes are on the crystal's structure and ground state.", "The crystal lies 91 meV per atom above another structure of this formula, one from OQMD in space group Cmc2_1 too but with its atoms arranged differently.", "In r²SCAN+rVV10, a gap as narrow as this crystal's is often half the real one, or less."]}, "run_times": {"this_property": ["r²SCAN single point, 2 runs (10 atoms): 12 s (40 k-points) and 18 s (160 k-points) on 4 vCPUs (AMD EPYC).", "r²SCAN single point with band energies (10 atoms, 80 k-points, bands at 98 k-points): 11 s on 16 vCPUs (AMD EPYC).", "r²SCAN single point with band energies (10 atoms, 80 k-points, bands at 10 k-points): 14 s on 4 vCPUs (AMD EPYC).", "r²SCAN+SOC single point with band energies (10 atoms, 60 k-points, with a search for the band edges over many further k-points): 38 s on 16 vCPUs (AMD EPYC).", "Together these used 16 vCPU-minutes."]}}